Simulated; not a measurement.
{"material": "Ta₂Se on O-terminated diamond(001)", "family": "contacts to diamond", "design": {"semiconductor": "diamond", "face": "(001)", "contact": "Ta2Se", "termination": "O"}, "name": "Ta₂Se on O-terminated diamond(001)", "semiconductor": "diamond", "semiconductor_face": "(001)", "contact": "Ta2Se", "contact_structure": "relaxed from COD 1540056", "contact_space_group": "P4/nmm", "spin": "none, so any magnetic order is left out", "terminating_element": "O", "segregated_element": null, "method": "Periodic cells of alternating semiconductor and contact, each with two interfaces and its own orientation of the contact, which takes the strain. The learned potential PET-MAD chose each cell's endings and arrangement. Our DFT code then relaxed all but the semiconductor's middle in r²SCAN (PAW, 480 eV). A barrier joins r²SCAN's Fermi level to the bulk's HSE06 band edges through the electrostatic potential in that middle, with spin–orbit coupling in the valence edge. It and the interface energy are means of the cell's two interfaces. The interface energy is against the bulk semiconductor and the strained contact, whose strain energy is the learned potential's, at the chemical potentials given, which are in the middle of any range that is left free, and against the pure element for any added atoms. That with no reservoir has each cell at the potentials that favour it least, of those that the two crystals allow. A relaxation has settled once its forces are under 0.12 eV/Å and the next step promises under 0.03 eV, or once they are under 0.35 eV/Å and two steps have gained under 0.03 eV.", "check_against_measurements": {"summary": "This method failed its comparison with measurements on such contacts. Against published hole barriers of 38 contacts on bare or terminated diamond, it was 0.62 eV off (root mean square), and 0.31 eV too high on average. The difference between two contacts or terminations was 0.66 eV off, which ties with the 0.67 eV of predicting none. Compounds and interface energies are unchecked. That comparison came before terminated faces were made to keep their order, and a rerun of most of those cases was no better. The calculated gap is 5.30 eV, against a measured 5.47 (as quoted by Baumann and Nemanich, Journal of Applied Physics 83, 2072, 1998). So these values are this method's, and aren't known to be a real contact's.", "properties": {}}, "notes": ["the interface energy includes the added atoms' binding, against their own gas or crystal, so it can be negative", "every interface is clean and at 0 K; the search lets the outer 3 to 4 Å of each crystal mix, which for a reactive metal can take up most or all of the contact, as that may be only 11 Å thick", "the search is short and can miss the lowest arrangement, and the barriers have no image lowering or band bending", "the k-mesh is shifted to leave out the zone's centre, so states at a band's very edge aren't sampled; a negative barrier means that the Fermi level lies in the band, and its size is rough", "VASP supplied the band edges' small steps from the k-mesh to the true extrema, and the spin–orbit shift", "each face has one terminating atom for each of its outer atoms, and the search favoured arrangements that keep that layer on it under the contact"], "electron_barrier_eV": 2.91, "hole_barrier_eV": 2.39, "hse06_band_gap_eV": 5.3, "interface_energy_J_per_m2": -4.03, "interface_energy_with_no_reservoir_J_per_m2": -3.36, "values_are": "means over the cells", "cells_without_a_result": 0, "barrier_standard_error_eV": 0.37, "barrier_standard_error_is": "from the 0.52 eV by which such a contact's cells usually scatter", "chemical_potentials_against_the_elements_eV": {"C": 0.0, "Ta": -0.39, "Se": -0.79}, "cells": [{"contact_face": "(001)", "contact_strains_percent": [-5.7, -5.7], "area_angstrom2": 50.7, "formula": "C152O16Se20Ta29", "electron_barrier_eV": 2.97, "hole_barrier_eV": 2.33, "interface_energy_J_per_m2": -4.57, "k_mesh": [4, 4, 1], "largest_force_eV_per_angstrom": 0.237, "relaxation_settled": true, "thickest_mixed_layer_angstrom": 0.0, "contact_atoms": 49, "contact_atoms_over_3.6_angstrom_from_the_semiconductors": 40, "structure_from_the_learned_potential": {"lattice_angstrom": [[5.035, 5.035, 0.0], [-5.035, 5.035, 0.0], [-0.76, -0.948, 39.232]], "species": ["Se", "Se", "Se", "Se", "Se", "Ta", "Ta", "Ta", "Ta", "O", "O", "O", "O", "O", "O", "O", "O", "C", "C", "C", "C", "C", "C", "C", "C", "C", "C", "C", "C", "C", "C", "C", "C", "C", "C", "C", "C", "C", "C", "C", "C", "C", "C", "C", "C", "C", "C", "C", "C", "C", "C", "C", "C", "C", "C", "C", "C", "C", "C", "C", "C", "C", "C", "C", "C", "C", "C", "C", "C", "C", "C", "C", "C", "C", "C", "C", "C", "C", "C", "C", "C", "C", "C", "C", "C", "C", "C", "C", "C", "C", "C", "C", "C", "C", "C", "C", "C", "C", "C", "C", "C", "C", "C", "C", "C", "C", "C", "C", "C", "C", "C", "C", "C", "C", "C", "C", "C", "C", "C", "C", "C", "C", "C", "C", "C", "C", "C", "C", "C", "C", "C", "C", "C", "C", "C", "C", "C", "C", "C", "C", "C", "C", "C", "C", "C", "C", "C", "C", "C", "C", "C", "C", "C", "C", "C", "C", "C", "C", "C", "C", "C", "C", "C", "C", "C", "C", "C", "C", "C", "O", "O", "O", "O", "O", "O", "O", "O", "Ta", "Ta", "Ta", "Ta", "Ta", "Se", "Se", "Se", "Se", "Se", "Se", "Se", "Se", "Se", "Se", "Ta", "Ta", "Ta", "Ta", "Ta", "Ta", "Ta", "Ta", "Ta", "Ta", "Ta", "Ta", "Ta", "Ta", "Ta", "Ta", "Ta", "Ta", "Ta", "Ta", "Se", "Se", "Se", "Se", "Se"], "cartesian_positions_angstrom": [[1.267, 6.298, -11.272], [-1.795, 7.416, -11.152], [4.325, 5.186, -11.144], [0.25, 3.15, -11.154], [-2.757, 4.409, -11.155], [2.197, 4.38, -9.919], [0.328, 8.217, -9.918], [-3.768, 6.296, -9.665], [-1.255, 3.776, -9.164], [2.276, 2.63, -8.468], [-4.782, 4.921, -8.469], [2.341, 7.693, -8.456], [0.182, 4.894, -8.454], [-0.125, 2.35, -8.311], [-2.384, 5.204, -8.308], [-0.171, 7.459, -8.264], [2.697, 5.132, -8.26], [2.026, 2.553, -7.092], [2.043, 7.576, -7.084], [-4.533, 5.001, -7.092], [0.48, 5.016, -7.082], [0.404, 7.534, -7.027], [2.119, 5.059, -7.025], [-2.91, 5.062, -7.011], [0.401, 2.491, -7.013], [2.433, 3.784, -6.243], [0.088, 8.806, -6.244], [-2.6, 6.316, -6.238], [0.084, 6.282, -6.242], [0.086, 1.237, -6.241], [-2.592, 3.782, -6.235], [2.438, 6.312, -6.242], [0.08, 3.771, -6.238], [-1.256, 6.298, -5.426], [-1.256, 1.254, -5.426], [3.78, 3.776, -5.428], [-1.255, 3.775, -5.418], [-3.776, 3.779, -5.261], [1.26, 3.777, -5.26], [1.261, 6.296, -5.263], [-3.776, 6.294, -5.258], [-1.255, 7.554, -4.497], [3.772, 5.034, -4.497], [-1.263, 5.037, -4.497], [-1.255, 2.515, -4.496], [1.258, 7.554, -4.406], [1.257, 2.518, -4.406], [-3.774, 5.036, -4.405], [1.26, 5.037, -4.407], [0.0, 0.0, -3.561], [0.0, 2.518, -3.561], [-2.518, 2.518, -3.561], [-2.518, 5.036, -3.561], [2.518, 2.518, -3.561], [2.518, 5.036, -3.561], [0.0, 5.036, -3.561], [0.0, 7.553, -3.561], [0.0, 1.259, -2.67], [0.0, 3.777, -2.67], [-2.518, 3.777, -2.67], [-2.518, 6.294, -2.67], [2.518, 3.777, -2.67], [2.518, 6.294, -2.67], [0.0, 6.294, -2.67], [0.0, 8.812, -2.67], [-3.777, 3.777, -1.78], [1.259, 1.259, -1.78], [-1.259, 1.259, -1.78], [-1.259, 3.777, -1.78], [-1.259, 6.294, -1.78], [3.777, 3.777, -1.78], [1.259, 3.777, -1.78], [1.259, 6.294, -1.78], [-3.777, 5.036, -0.89], [1.259, 2.518, -0.89], [-1.259, 2.518, -0.89], [-1.259, 5.036, -0.89], [-1.259, 7.553, -0.89], [3.777, 5.036, -0.89], [1.259, 5.036, -0.89], [1.259, 7.553, -0.89], [-2.518, 2.518, 0.0], [-2.518, 5.036, 0.0], [0.0, 0.0, 0.0], [0.0, 2.518, 0.0], [0.0, 5.036, 0.0], [0.0, 7.553, 0.0], [2.518, 2.518, 0.0], [2.518, 5.036, 0.0], [-2.518, 3.777, 0.89], [-2.518, 6.294, 0.89], [0.0, 1.259, 0.89], [0.0, 3.777, 0.89], [0.0, 6.294, 0.89], [0.0, 8.812, 0.89], [2.518, 3.777, 0.89], [2.518, 6.294, 0.89], [-1.259, 1.259, 1.78], [-1.259, 3.777, 1.78], [-3.777, 3.777, 1.78], [1.259, 1.259, 1.78], [1.259, 3.777, 1.78], [1.259, 6.294, 1.78], [-1.259, 6.294, 1.78], [3.777, 3.777, 1.78], [-1.259, 2.518, 2.67], [-1.259, 5.036, 2.67], [-3.777, 5.036, 2.67], [1.259, 2.518, 2.67], [1.259, 5.036, 2.67], [1.259, 7.553, 2.67], [-1.259, 7.553, 2.67], [3.777, 5.036, 2.67], [0.0, 0.0, 3.561], [0.0, 2.518, 3.561], [-2.518, 2.518, 3.561], [-2.518, 5.036, 3.561], [2.518, 2.518, 3.561], [2.518, 5.036, 3.561], [0.0, 5.036, 3.561], [0.0, 7.553, 3.561], [2.516, 3.777, 4.448], [-0.001, 8.812, 4.448], [-0.003, 1.258, 4.449], [2.514, 6.295, 4.45], [-2.519, 3.776, 4.447], [-2.52, 6.294, 4.449], [0.0, 6.295, 4.45], [-0.002, 3.775, 4.448], [-3.779, 6.289, 5.338], [1.256, 3.781, 5.335], [-3.777, 3.782, 5.335], [-1.263, 1.263, 5.337], [3.776, 3.773, 5.336], [-1.258, 6.298, 5.338], [-1.262, 3.773, 5.337], [1.258, 6.29, 5.343], [1.258, 7.559, 6.212], [1.256, 2.521, 6.207], [3.773, 5.036, 6.209], [-1.259, 5.034, 6.211], [-1.262, 7.554, 6.245], [1.258, 5.029, 6.249], [-1.262, 2.52, 6.245], [-3.78, 5.03, 6.245], [2.458, 7.558, 7.125], [0.055, 2.517, 7.117], [4.973, 5.036, 7.117], [2.456, 2.517, 7.116], [0.056, 7.557, 7.121], [-2.461, 5.035, 7.117], [2.571, 5.032, 7.121], [-0.057, 5.031, 7.122], [0.0, 1.262, 8.009], [-2.522, 6.297, 8.008], [2.512, 6.291, 8.021], [0.006, 6.29, 8.021], [-0.006, 3.766, 8.038], [-2.514, 3.785, 8.039], [-0.006, 8.82, 8.035], [2.519, 3.766, 8.035], [-1.266, 1.642, 8.814], [-1.251, 6.675, 8.811], [-3.779, 4.207, 8.83], [1.259, 4.171, 8.841], [-3.777, 5.903, 8.858], [1.26, 5.871, 8.865], [-1.258, 3.338, 8.879], [-1.263, 8.371, 8.875], [3.81, 6.185, 10.088], [-1.286, 6.185, 10.087], [1.258, 8.795, 10.096], [1.262, 1.315, 10.19], [1.258, 3.817, 10.216], [1.263, 6.193, 10.229], [-1.212, 3.616, 10.257], [-1.309, 8.65, 10.25], [-0.128, 5.064, 11.408], [2.651, 5.064, 11.407], [-2.389, 7.301, 11.455], [-0.122, 2.266, 11.454], [1.281, 8.647, 11.914], [-2.23, 5.181, 13.027], [4.763, 5.172, 13.015], [2.825, 7.116, 13.074], [-0.289, 7.129, 13.059], [1.259, 3.691, 13.189], [-0.015, 8.875, 16.806], [-1.018, 5.852, 16.804], [-2.028, 2.834, 16.814], [2.004, 4.85, 16.817], [0.994, 1.825, 16.798], [0.992, 6.859, 18.154], [-0.012, 3.836, 18.152], [4.019, 5.853, 18.153], [-2.029, 7.863, 18.15], [-3.036, 4.847, 18.151], [-0.012, 8.87, 19.851], [-1.019, 5.849, 19.85], [-2.026, 2.829, 19.851], [2.003, 4.842, 19.851], [0.995, 1.821, 19.852], [0.996, 6.857, 21.451], [-0.011, 3.836, 21.452], [4.017, 5.85, 21.452], [-2.025, 7.864, 21.451], [-3.032, 4.842, 21.452], [-0.012, 8.872, 23.149], [-1.018, 5.852, 23.149], [-2.025, 2.83, 23.148], [2.004, 4.843, 23.15], [0.997, 1.823, 23.148], [0.998, 6.86, 24.494], [-0.012, 3.84, 24.492], [4.018, 5.854, 24.494], [-2.025, 7.868, 24.497], [-3.031, 4.846, 24.494]]}, "structure_relaxed_in_r2scan": {"lattice_angstrom": [[5.035, 5.035, 0.0], [-5.035, 5.035, 0.0], [-0.705, -0.979, 39.115]], "species": ["Se", "Se", "Se", "Se", "Se", "Ta", "Ta", "Ta", "Ta", "O", "O", "O", "O", "O", "O", "O", "O", "C", "C", "C", "C", "C", "C", "C", "C", "C", "C", "C", "C", "C", "C", "C", "C", "C", "C", "C", "C", "C", "C", "C", "C", "C", "C", "C", "C", "C", "C", "C", "C", "C", "C", "C", "C", "C", "C", "C", "C", "C", "C", "C", "C", "C", "C", "C", "C", "C", "C", "C", "C", "C", "C", "C", "C", "C", "C", "C", "C", "C", "C", "C", "C", "C", "C", "C", "C", "C", "C", "C", "C", "C", "C", "C", "C", "C", "C", "C", "C", "C", "C", "C", "C", "C", "C", "C", "C", "C", "C", "C", "C", "C", "C", "C", "C", "C", "C", "C", "C", "C", "C", "C", "C", "C", "C", "C", "C", "C", "C", "C", "C", "C", "C", "C", "C", "C", "C", "C", "C", "C", "C", "C", "C", "C", "C", "C", "C", "C", "C", "C", "C", "C", "C", "C", "C", "C", "C", "C", "C", "C", "C", "C", "C", "C", "C", "C", "C", "C", "C", "C", "C", "O", "O", "O", "O", "O", "O", "O", "O", "Ta", "Ta", "Ta", "Ta", "Ta", "Se", "Se", "Se", "Se", "Se", "Se", "Se", "Se", "Se", "Se", "Ta", "Ta", "Ta", "Ta", "Ta", "Ta", "Ta", "Ta", "Ta", "Ta", "Ta", "Ta", "Ta", "Ta", "Ta", "Ta", "Ta", "Ta", "Ta", "Ta", "Se", "Se", "Se", "Se", "Se"], "cartesian_positions_angstrom": [[1.262, 6.288, -11.237], [-1.828, 7.398, -11.208], [4.354, 5.179, -11.207], [0.242, 3.182, -11.169], [-2.75, 4.361, -11.168], [2.244, 4.362, -9.938], [0.282, 8.214, -9.939], [-3.773, 6.288, -9.753], [-1.255, 3.771, -9.155], [2.285, 2.606, -8.472], [-4.799, 4.936, -8.473], [2.356, 7.676, -8.437], [0.168, 4.903, -8.436], [-0.125, 2.375, -8.302], [-2.384, 5.171, -8.307], [-0.164, 7.454, -8.26], [2.684, 5.124, -8.257], [2.024, 2.542, -7.106], [2.042, 7.57, -7.08], [-4.536, 5.001, -7.107], [0.477, 5.013, -7.08], [0.398, 7.533, -7.033], [2.123, 5.049, -7.029], [-2.913, 5.05, -7.021], [0.4, 2.492, -7.014], [2.438, 3.774, -6.245], [0.083, 8.806, -6.247], [-2.6, 6.307, -6.243], [0.08, 6.28, -6.242], [0.08, 1.231, -6.243], [-2.594, 3.774, -6.234], [2.441, 6.306, -6.241], [0.079, 3.772, -6.232], [-1.257, 6.296, -5.429], [-1.259, 1.254, -5.426], [3.779, 3.775, -5.43], [-1.258, 3.775, -5.418], [-3.778, 3.778, -5.262], [1.263, 3.77, -5.259], [1.26, 6.294, -5.263], [-3.778, 6.291, -5.262], [-1.255, 7.552, -4.499], [3.773, 5.033, -4.498], [-1.263, 5.035, -4.496], [-1.255, 2.515, -4.495], [1.257, 7.553, -4.408], [1.257, 2.513, -4.407], [-3.775, 5.033, -4.407], [1.261, 5.034, -4.409], [0.0, 0.0, -3.561], [0.0, 2.518, -3.561], [-2.518, 2.518, -3.561], [-2.518, 5.036, -3.561], [2.518, 2.518, -3.561], [2.518, 5.036, -3.561], [0.0, 5.036, -3.561], [0.0, 7.553, -3.561], [0.0, 1.259, -2.67], [0.0, 3.777, -2.67], [-2.518, 3.777, -2.67], [-2.518, 6.294, -2.67], [2.518, 3.777, -2.67], [2.518, 6.294, -2.67], [0.0, 6.294, -2.67], [0.0, 8.812, -2.67], [-3.777, 3.777, -1.78], [1.259, 1.259, -1.78], [-1.259, 1.259, -1.78], [-1.259, 3.777, -1.78], [-1.259, 6.294, -1.78], [3.777, 3.777, -1.78], [1.259, 3.777, -1.78], [1.259, 6.294, -1.78], [-3.777, 5.036, -0.89], [1.259, 2.518, -0.89], [-1.259, 2.518, -0.89], [-1.259, 5.036, -0.89], [-1.259, 7.553, -0.89], [3.777, 5.036, -0.89], [1.259, 5.036, -0.89], [1.259, 7.553, -0.89], [-2.518, 2.518, 0.0], [-2.518, 5.036, 0.0], [0.0, 0.0, 0.0], [0.0, 2.518, 0.0], [0.0, 5.036, 0.0], [0.0, 7.553, 0.0], [2.518, 2.518, 0.0], [2.518, 5.036, 0.0], [-2.518, 3.777, 0.89], [-2.518, 6.294, 0.89], [0.0, 1.259, 0.89], [0.0, 3.777, 0.89], [0.0, 6.294, 0.89], [0.0, 8.812, 0.89], [2.518, 3.777, 0.89], [2.518, 6.294, 0.89], [-1.259, 1.259, 1.78], [-1.259, 3.777, 1.78], [-3.777, 3.777, 1.78], [1.259, 1.259, 1.78], [1.259, 3.777, 1.78], [1.259, 6.294, 1.78], [-1.259, 6.294, 1.78], [3.777, 3.777, 1.78], [-1.259, 2.518, 2.67], [-1.259, 5.036, 2.67], [-3.777, 5.036, 2.67], [1.259, 2.518, 2.67], [1.259, 5.036, 2.67], [1.259, 7.553, 2.67], [-1.259, 7.553, 2.67], [3.777, 5.036, 2.67], [0.0, 0.0, 3.561], [0.0, 2.518, 3.561], [-2.518, 2.518, 3.561], [-2.518, 5.036, 3.561], [2.518, 2.518, 3.561], [2.518, 5.036, 3.561], [0.0, 5.036, 3.561], [0.0, 7.553, 3.561], [2.516, 3.778, 4.451], [-0.0, 8.811, 4.452], [-0.003, 1.257, 4.454], [2.516, 6.295, 4.453], [-2.518, 3.776, 4.453], [-2.516, 6.292, 4.454], [0.002, 6.294, 4.451], [-0.001, 3.778, 4.451], [-3.778, 6.286, 5.344], [1.257, 3.78, 5.34], [-3.777, 3.777, 5.342], [-1.263, 1.262, 5.345], [3.776, 3.77, 5.343], [-1.255, 6.298, 5.343], [-1.26, 3.77, 5.344], [1.258, 6.287, 5.345], [1.257, 7.554, 6.217], [1.258, 2.519, 6.21], [3.773, 5.034, 6.216], [-1.259, 5.034, 6.216], [-1.258, 7.551, 6.252], [1.256, 5.029, 6.25], [-1.262, 2.517, 6.252], [-3.777, 5.026, 6.254], [2.458, 7.551, 7.128], [0.055, 2.514, 7.121], [4.976, 5.032, 7.126], [2.459, 2.513, 7.12], [0.057, 7.553, 7.129], [-2.462, 5.03, 7.129], [2.568, 5.026, 7.123], [-0.056, 5.028, 7.125], [0.005, 1.258, 8.02], [-2.522, 6.293, 8.02], [2.511, 6.284, 8.024], [0.002, 6.286, 8.025], [-0.008, 3.765, 8.044], [-2.519, 3.775, 8.049], [-0.006, 8.815, 8.046], [2.518, 3.762, 8.041], [-1.266, 1.632, 8.819], [-1.252, 6.676, 8.819], [-3.782, 4.196, 8.856], [1.253, 4.181, 8.846], [-3.775, 5.908, 8.87], [1.259, 5.863, 8.862], [-1.258, 3.331, 8.881], [-1.272, 8.372, 8.878], [3.817, 6.185, 10.093], [-1.284, 6.182, 10.088], [1.22, 8.782, 10.113], [1.271, 1.336, 10.185], [1.244, 3.839, 10.221], [1.269, 6.186, 10.214], [-1.214, 3.629, 10.254], [-1.344, 8.658, 10.245], [-0.119, 5.087, 11.433], [2.658, 5.069, 11.425], [-2.365, 7.297, 11.473], [-0.122, 2.27, 11.464], [1.412, 8.723, 11.954], [-2.156, 5.244, 13.172], [4.8, 5.183, 13.046], [2.858, 7.111, 13.142], [-0.214, 7.186, 13.057], [1.275, 3.684, 13.241], [0.002, 8.878, 16.69], [-1.004, 5.862, 16.686], [-2.011, 2.849, 16.703], [2.016, 4.855, 16.66], [1.005, 1.838, 16.649], [1.01, 6.862, 18.052], [0.012, 3.846, 18.038], [4.032, 5.862, 18.04], [-2.022, 7.878, 18.032], [-3.023, 4.868, 18.049], [-0.002, 8.883, 19.762], [-1.006, 5.862, 19.763], [-2.013, 2.841, 19.761], [2.015, 4.852, 19.764], [1.007, 1.835, 19.764], [1.008, 6.867, 21.39], [-0.001, 3.848, 21.392], [4.028, 5.862, 21.389], [-2.015, 7.875, 21.391], [-3.024, 4.855, 21.389], [-0.004, 8.884, 23.096], [-1.01, 5.859, 23.102], [-2.011, 2.841, 23.103], [2.014, 4.85, 23.105], [1.003, 1.834, 23.105], [1.008, 6.869, 24.433], [-0.002, 3.848, 24.448], [4.023, 5.86, 24.449], [-2.016, 7.872, 24.445], [-3.021, 4.855, 24.442]]}}, {"contact_face": "(001)", "contact_strains_percent": [0.1, 0.1], "area_angstrom2": 57.1, "formula": "C180O18Se20Ta28", "electron_barrier_eV": 2.85, "hole_barrier_eV": 2.45, "interface_energy_J_per_m2": -3.5, "k_mesh": [4, 4, 1], "largest_force_eV_per_angstrom": 0.277, "relaxation_settled": true, "thickest_mixed_layer_angstrom": 0.0, "contact_atoms": 48, "contact_atoms_over_3.6_angstrom_from_the_semiconductors": 40, "structure_from_the_learned_potential": {"lattice_angstrom": [[7.553, 0.0, 0.0], [0.0, 7.553, 0.0], [3.527, -3.424, 38.351]], "species": ["Se", "Se", "Se", "Se", "Se", "Ta", "Ta", "Ta", "Ta", "O", "O", "O", "O", "O", "O", "O", "O", "O", "C", "C", "C", "C", "C", "C", "C", "C", "C", "C", "C", "C", "C", "C", "C", "C", "C", "C", "C", "C", "C", "C", "C", "C", "C", "C", "C", "C", "C", "C", "C", "C", "C", "C", "C", "C", "C", "C", "C", "C", "C", "C", "C", "C", "C", "C", "C", "C", "C", "C", "C", "C", "C", "C", "C", "C", "C", "C", "C", "C", "C", "C", "C", "C", "C", "C", "C", "C", "C", "C", "C", "C", "C", "C", "C", "C", "C", "C", "C", "C", "C", "C", "C", "C", "C", "C", "C", "C", "C", "C", "C", "C", "C", "C", "C", "C", "C", "C", "C", "C", "C", "C", "C", "C", "C", "C", "C", "C", "C", "C", "C", "C", "C", "C", "C", "C", "C", "C", "C", "C", "C", "C", "C", "C", "C", "C", "C", "C", "C", "C", "C", "C", "C", "C", "C", "C", "C", "C", "C", "C", "C", "C", "C", "C", "C", "C", "C", "C", "C", "C", "C", "C", "C", "C", "C", "C", "C", "C", "C", "C", "C", "C", "C", "C", "C", "C", "C", "C", "C", "C", "C", "C", "C", "C", "C", "C", "C", "C", "C", "C", "O", "O", "O", "O", "O", "O", "O", "O", "O", "Ta", "Ta", "Ta", "Ta", "Se", "Se", "Se", "Se", "Se", "Se", "Se", "Se", "Se", "Se", "Ta", "Ta", "Ta", "Ta", "Ta", "Ta", "Ta", "Ta", "Ta", "Ta", "Ta", "Ta", "Ta", "Ta", "Ta", "Ta", "Ta", "Ta", "Ta", "Ta", "Se", "Se", "Se", "Se", "Se"], "cartesian_positions_angstrom": [[0.071, 5.081, -11.296], [4.051, 6.656, -11.035], [1.586, 1.475, -11.011], [6.115, 1.384, -10.992], [3.843, 3.598, -10.929], [3.87, 1.254, -9.72], [1.387, 3.547, -9.663], [6.142, 3.672, -9.606], [6.229, 6.526, -9.581], [7.417, 5.025, -8.423], [7.511, 2.604, -8.405], [5.081, 5.097, -8.402], [7.451, 7.522, -8.382], [2.294, 4.989, -8.35], [2.603, 7.529, -8.342], [2.538, 2.459, -8.329], [4.989, 2.52, -8.318], [5.012, 0.044, -8.314], [2.535, 7.554, -7.123], [2.48, 5.008, -7.13], [7.108, 7.555, -7.061], [7.124, 2.526, -7.052], [7.088, 5.041, -7.052], [5.467, 5.053, -7.051], [2.52, 2.498, -7.058], [5.468, 2.505, -7.026], [5.455, 0.028, -7.009], [2.516, 6.282, -6.314], [2.516, 3.764, -6.293], [2.535, 1.251, -6.273], [7.474, 1.258, -6.245], [7.461, 6.297, -6.233], [5.117, 3.78, -6.23], [7.457, 3.783, -6.232], [5.119, 6.303, -6.218], [5.125, 1.265, -6.194], [1.23, 6.289, -5.388], [3.801, 6.29, -5.388], [1.231, 1.261, -5.382], [3.804, 3.781, -5.381], [1.223, 3.782, -5.38], [3.809, 1.254, -5.355], [6.29, 3.783, -5.256], [6.307, 1.266, -5.251], [6.295, 6.296, -5.253], [1.25, 7.556, -4.479], [1.248, 2.52, -4.474], [3.783, 7.547, -4.468], [1.248, 5.035, -4.475], [3.781, 5.035, -4.473], [3.784, 2.52, -4.467], [6.299, 0.002, -4.401], [6.297, 2.524, -4.4], [6.294, 5.037, -4.4], [0.0, 0.0, -3.561], [0.0, 2.518, -3.561], [0.0, 5.036, -3.561], [2.518, 0.0, -3.561], [2.518, 2.518, -3.561], [2.518, 5.036, -3.561], [5.036, 0.0, -3.561], [5.036, 2.518, -3.561], [5.036, 5.036, -3.561], [0.0, 1.259, -2.67], [0.0, 3.777, -2.67], [0.0, 6.294, -2.67], [2.518, 1.259, -2.67], [2.518, 3.777, -2.67], [2.518, 6.294, -2.67], [5.036, 1.259, -2.67], [5.036, 3.777, -2.67], [5.036, 6.294, -2.67], [1.259, 6.294, -1.78], [1.259, 1.259, -1.78], [1.259, 3.777, -1.78], [3.777, 6.294, -1.78], [3.777, 1.259, -1.78], [3.777, 3.777, -1.78], [6.294, 6.294, -1.78], [6.294, 1.259, -1.78], [6.294, 3.777, -1.78], [1.259, 7.553, -0.89], [1.259, 2.518, -0.89], [1.259, 5.036, -0.89], [3.777, 7.553, -0.89], [3.777, 2.518, -0.89], [3.777, 5.036, -0.89], [6.294, 7.553, -0.89], [6.294, 2.518, -0.89], [6.294, 5.036, -0.89], [2.518, 5.036, 0.0], [2.518, 0.0, 0.0], [2.518, 2.518, 0.0], [5.036, 5.036, 0.0], [5.036, 0.0, 0.0], [5.036, 2.518, 0.0], [7.553, 5.036, 0.0], [7.553, 0.0, 0.0], [7.553, 2.518, 0.0], [2.518, 6.294, 0.89], [2.518, 1.259, 0.89], [2.518, 3.777, 0.89], [5.036, 6.294, 0.89], [5.036, 1.259, 0.89], [5.036, 3.777, 0.89], [7.553, 6.294, 0.89], [7.553, 1.259, 0.89], [7.553, 3.777, 0.89], [3.777, 3.777, 1.78], [3.777, 6.294, 1.78], [3.777, 1.259, 1.78], [6.294, 3.777, 1.78], [6.294, 6.294, 1.78], [6.294, 1.259, 1.78], [1.259, 3.777, 1.78], [1.259, 6.294, 1.78], [1.259, 1.259, 1.78], [3.777, 5.036, 2.67], [3.777, 7.553, 2.67], [3.777, 2.518, 2.67], [6.294, 5.036, 2.67], [6.294, 7.553, 2.67], [6.294, 2.518, 2.67], [1.259, 5.036, 2.67], [1.259, 7.553, 2.67], [1.259, 2.518, 2.67], [5.036, 2.518, 3.561], [5.036, 5.036, 3.561], [5.036, 0.0, 3.561], [7.553, 2.518, 3.561], [7.553, 5.036, 3.561], [7.553, 0.0, 3.561], [2.518, 2.518, 3.561], [2.518, 5.036, 3.561], [2.518, 0.0, 3.561], [5.033, 1.258, 4.449], [2.52, 3.777, 4.448], [2.516, 1.257, 4.449], [2.52, 6.294, 4.45], [5.033, 3.778, 4.449], [0.002, 1.26, 4.45], [-0.003, 3.776, 4.45], [7.552, 6.295, 4.446], [5.035, 6.294, 4.449], [3.772, 1.257, 5.339], [6.285, 3.775, 5.336], [1.263, 3.78, 5.333], [3.781, 6.296, 5.338], [6.295, 1.262, 5.336], [1.255, 6.296, 5.333], [3.779, 3.777, 5.344], [6.291, 6.294, 5.339], [1.261, 1.257, 5.341], [1.26, 5.036, 6.222], [6.29, 5.027, 6.228], [3.778, 0.0, 6.231], [3.782, 5.045, 6.231], [6.288, 2.517, 6.225], [6.295, 0.008, 6.226], [1.257, -0.009, 6.228], [1.255, 2.527, 6.224], [3.772, 2.507, 6.234], [7.543, 2.531, 7.106], [7.549, 5.021, 7.107], [2.526, 5.055, 7.112], [7.547, -0.0, 7.11], [2.519, -0.005, 7.12], [2.516, 2.521, 7.114], [5.036, 5.03, 7.13], [5.038, 0.009, 7.125], [5.029, 2.498, 7.126], [0.002, 1.298, 7.972], [7.547, 6.247, 7.979], [2.533, 3.83, 7.98], [5.007, 3.722, 8.001], [2.494, 1.229, 7.995], [5.068, 6.338, 8.009], [7.543, 3.779, 8.025], [2.535, 6.3, 8.035], [5.024, 1.244, 8.053], [1.232, 1.28, 8.875], [1.289, 3.799, 8.89], [1.222, 6.31, 8.889], [6.243, 3.751, 8.926], [3.76, 3.777, 8.927], [6.327, 6.27, 8.932], [6.347, 1.226, 8.932], [3.836, 6.299, 8.938], [3.689, 1.259, 8.966], [0.891, 0.03, 9.69], [1.292, 5.066, 9.689], [6.26, 2.472, 9.698], [1.598, 2.557, 9.725], [4.223, 5.032, 9.75], [3.862, 0.008, 9.764], [5.9, 4.989, 9.762], [3.291, 2.538, 9.789], [6.808, 7.507, 9.792], [1.48, 5.122, 10.916], [1.451, 0.086, 10.936], [4.252, 0.069, 10.935], [6.145, 2.392, 10.936], [1.148, 2.679, 11.04], [3.866, 5.132, 11.077], [6.317, 4.934, 11.094], [3.584, 2.606, 11.118], [6.616, 7.442, 11.169], [2.506, 3.855, 12.17], [5.166, 6.256, 12.322], [6.941, 3.191, 12.543], [0.591, 0.168, 12.63], [2.775, 6.38, 13.54], [4.72, 3.986, 13.702], [5.934, 0.964, 13.753], [7.274, 5.578, 13.765], [1.408, 2.3, 13.933], [5.214, 6.146, 16.908], [2.197, 4.63, 16.911], [6.726, 3.124, 16.909], [3.708, 1.611, 16.905], [0.689, 0.096, 16.908], [4.465, 3.878, 18.118], [1.442, 2.363, 18.129], [5.976, 0.854, 18.119], [2.955, 6.896, 18.119], [7.485, 5.387, 18.122], [5.222, 6.141, 19.734], [2.2, 4.627, 19.736], [6.731, 3.119, 19.736], [3.712, 1.608, 19.73], [0.689, 0.097, 19.736], [4.466, 3.873, 21.264], [1.446, 2.36, 21.263], [5.977, 0.854, 21.263], [2.958, 6.895, 21.262], [7.487, 5.384, 21.272], [5.23, 6.142, 22.882], [2.197, 4.632, 22.881], [6.735, 3.127, 22.882], [3.714, 1.61, 22.87], [0.692, 0.094, 22.881], [4.468, 3.878, 24.091], [1.444, 2.367, 24.082], [5.982, 0.856, 24.089], [2.958, 6.898, 24.084], [7.492, 5.389, 24.111]]}, "structure_relaxed_in_r2scan": {"lattice_angstrom": [[7.553, 0.0, 0.0], [0.0, 7.553, 0.0], [3.591, -3.577, 38.312]], "species": ["Se", "Se", "Se", "Se", "Se", "Ta", "Ta", "Ta", "Ta", "O", "O", "O", "O", "O", "O", "O", "O", "O", "C", "C", "C", "C", "C", "C", "C", "C", "C", "C", "C", "C", "C", "C", "C", "C", "C", "C", "C", "C", "C", "C", "C", "C", "C", "C", "C", "C", "C", "C", "C", "C", "C", "C", "C", "C", "C", "C", "C", "C", "C", "C", "C", "C", "C", "C", "C", "C", "C", "C", "C", "C", "C", "C", "C", "C", "C", "C", "C", "C", "C", "C", "C", "C", "C", "C", "C", "C", "C", "C", "C", "C", "C", "C", "C", "C", "C", "C", "C", "C", "C", "C", "C", "C", "C", "C", "C", "C", "C", "C", "C", "C", "C", "C", "C", "C", "C", "C", "C", "C", "C", "C", "C", "C", "C", "C", "C", "C", "C", "C", "C", "C", "C", "C", "C", "C", "C", "C", "C", "C", "C", "C", "C", "C", "C", "C", "C", "C", "C", "C", "C", "C", "C", "C", "C", "C", "C", "C", "C", "C", "C", "C", "C", "C", "C", "C", "C", "C", "C", "C", "C", "C", "C", "C", "C", "C", "C", "C", "C", "C", "C", "C", "C", "C", "C", "C", "C", "C", "C", "C", "C", "C", "C", "C", "C", "C", "C", "C", "C", "C", "O", "O", "O", "O", "O", "O", "O", "O", "O", "Ta", "Ta", "Ta", "Ta", "Se", "Se", "Se", "Se", "Se", "Se", "Se", "Se", "Se", "Se", "Ta", "Ta", "Ta", "Ta", "Ta", "Ta", "Ta", "Ta", "Ta", "Ta", "Ta", "Ta", "Ta", "Ta", "Ta", "Ta", "Ta", "Ta", "Ta", "Ta", "Se", "Se", "Se", "Se", "Se"], "cartesian_positions_angstrom": [[0.079, 5.132, -11.301], [4.008, 6.666, -10.971], [1.626, 1.495, -11.005], [6.097, 1.394, -10.994], [3.852, 3.646, -10.901], [3.862, 1.292, -9.693], [1.421, 3.587, -9.629], [6.129, 3.666, -9.642], [6.21, 6.519, -9.631], [7.41, 5.019, -8.44], [7.485, 2.622, -8.416], [5.082, 5.098, -8.402], [7.432, 7.519, -8.392], [2.287, 4.982, -8.333], [2.587, 7.527, -8.332], [2.47, 2.44, -8.356], [4.964, 2.548, -8.318], [5.006, 0.063, -8.323], [2.531, 7.546, -7.106], [2.499, 5.006, -7.106], [7.095, 7.559, -7.08], [7.116, 2.534, -7.068], [7.096, 5.032, -7.067], [5.464, 5.054, -7.061], [2.533, 2.499, -7.052], [5.449, 2.514, -7.031], [5.44, 0.033, -7.024], [2.517, 6.277, -6.299], [2.534, 3.759, -6.291], [2.529, 1.255, -6.282], [7.476, 1.267, -6.258], [7.46, 6.296, -6.247], [5.113, 3.783, -6.222], [7.466, 3.779, -6.235], [5.109, 6.306, -6.223], [5.113, 1.269, -6.202], [1.225, 6.293, -5.395], [3.797, 6.292, -5.38], [1.233, 1.249, -5.394], [3.802, 3.784, -5.376], [1.234, 3.781, -5.387], [3.799, 1.252, -5.369], [6.295, 3.785, -5.255], [6.303, 1.264, -5.261], [6.293, 6.297, -5.261], [1.248, 7.55, -4.481], [1.249, 2.515, -4.483], [3.785, 7.551, -4.47], [1.247, 5.039, -4.481], [3.783, 5.04, -4.471], [3.784, 2.517, -4.473], [6.299, 0.002, -4.408], [6.298, 2.519, -4.407], [6.294, 5.042, -4.404], [0.0, 0.0, -3.561], [0.0, 2.518, -3.561], [0.0, 5.036, -3.561], [2.518, 0.0, -3.561], [2.518, 2.518, -3.561], [2.518, 5.036, -3.561], [5.036, 0.0, -3.561], [5.036, 2.518, -3.561], [5.036, 5.036, -3.561], [0.0, 1.259, -2.67], [0.0, 3.777, -2.67], [0.0, 6.294, -2.67], [2.518, 1.259, -2.67], [2.518, 3.777, -2.67], [2.518, 6.294, -2.67], [5.036, 1.259, -2.67], [5.036, 3.777, -2.67], [5.036, 6.294, -2.67], [1.259, 6.294, -1.78], [1.259, 1.259, -1.78], [1.259, 3.777, -1.78], [3.777, 6.294, -1.78], [3.777, 1.259, -1.78], [3.777, 3.777, -1.78], [6.294, 6.294, -1.78], [6.294, 1.259, -1.78], [6.294, 3.777, -1.78], [1.259, 7.553, -0.89], [1.259, 2.518, -0.89], [1.259, 5.036, -0.89], [3.777, 7.553, -0.89], [3.777, 2.518, -0.89], [3.777, 5.036, -0.89], [6.294, 7.553, -0.89], [6.294, 2.518, -0.89], [6.294, 5.036, -0.89], [2.518, 5.036, 0.0], [2.518, 0.0, 0.0], [2.518, 2.518, 0.0], [5.036, 5.036, 0.0], [5.036, 0.0, 0.0], [5.036, 2.518, 0.0], [7.553, 5.036, 0.0], [7.553, 0.0, 0.0], [7.553, 2.518, 0.0], [2.518, 6.294, 0.89], [2.518, 1.259, 0.89], [2.518, 3.777, 0.89], [5.036, 6.294, 0.89], [5.036, 1.259, 0.89], [5.036, 3.777, 0.89], [7.553, 6.294, 0.89], [7.553, 1.259, 0.89], [7.553, 3.777, 0.89], [3.777, 3.777, 1.78], [3.777, 6.294, 1.78], [3.777, 1.259, 1.78], [6.294, 3.777, 1.78], [6.294, 6.294, 1.78], [6.294, 1.259, 1.78], [1.259, 3.777, 1.78], [1.259, 6.294, 1.78], [1.259, 1.259, 1.78], [3.777, 5.036, 2.67], [3.777, 7.553, 2.67], [3.777, 2.518, 2.67], [6.294, 5.036, 2.67], [6.294, 7.553, 2.67], [6.294, 2.518, 2.67], [1.259, 5.036, 2.67], [1.259, 7.553, 2.67], [1.259, 2.518, 2.67], [5.036, 2.518, 3.561], [5.036, 5.036, 3.561], [5.036, 0.0, 3.561], [7.553, 2.518, 3.561], [7.553, 5.036, 3.561], [7.553, 0.0, 3.561], [2.518, 2.518, 3.561], [2.518, 5.036, 3.561], [2.518, 0.0, 3.561], [5.035, 1.258, 4.451], [2.521, 3.776, 4.454], [2.518, 1.258, 4.45], [2.521, 6.296, 4.452], [5.033, 3.777, 4.45], [-0.001, 1.26, 4.451], [0.001, 3.776, 4.451], [7.549, 6.294, 4.448], [5.038, 6.295, 4.449], [3.774, 1.256, 5.342], [6.288, 3.774, 5.34], [1.263, 3.777, 5.341], [3.784, 6.296, 5.341], [6.296, 1.26, 5.339], [1.255, 6.292, 5.334], [3.78, 3.778, 5.351], [6.292, 6.297, 5.344], [1.26, 1.26, 5.343], [1.259, 5.037, 6.223], [6.294, 5.029, 6.23], [3.778, -0.001, 6.231], [3.787, 5.048, 6.237], [6.296, 2.514, 6.23], [6.297, 0.01, 6.232], [1.26, -0.009, 6.228], [1.261, 2.525, 6.233], [3.774, 2.506, 6.236], [7.548, 2.528, 7.117], [7.554, 5.021, 7.112], [2.522, 5.053, 7.114], [7.554, 0.001, 7.117], [2.522, -0.011, 7.122], [2.52, 2.519, 7.127], [5.042, 5.038, 7.13], [5.036, 0.018, 7.123], [5.036, 2.496, 7.127], [0.009, 1.296, 7.991], [7.546, 6.248, 7.984], [2.537, 3.828, 7.992], [5.017, 3.727, 7.994], [2.506, 1.22, 8.003], [5.067, 6.35, 8.002], [7.549, 3.779, 8.029], [2.536, 6.296, 8.038], [5.038, 1.245, 8.063], [1.249, 1.265, 8.891], [1.287, 3.788, 8.902], [1.224, 6.29, 8.898], [6.247, 3.76, 8.917], [3.771, 3.775, 8.928], [6.322, 6.286, 8.927], [6.357, 1.248, 8.958], [3.839, 6.302, 8.934], [3.71, 1.261, 8.964], [0.898, 0.007, 9.702], [1.288, 5.043, 9.718], [6.292, 2.508, 9.713], [1.607, 2.536, 9.731], [4.218, 5.038, 9.752], [3.874, 0.005, 9.772], [5.906, 5.014, 9.746], [3.315, 2.532, 9.78], [6.801, 7.522, 9.806], [1.512, 5.072, 10.947], [1.462, 0.038, 10.939], [4.242, 0.06, 10.942], [6.196, 2.495, 10.974], [1.212, 2.655, 11.068], [3.899, 5.12, 11.082], [6.329, 5.009, 11.045], [3.617, 2.614, 11.096], [6.608, 7.473, 11.173], [2.567, 3.812, 12.221], [5.27, 6.18, 12.346], [7.114, 2.879, 12.592], [0.681, 0.122, 12.672], [2.864, 6.306, 13.555], [4.823, 3.874, 13.634], [6.015, 0.805, 13.849], [7.35, 5.46, 13.729], [1.67, 2.172, 14.008], [5.248, 6.106, 16.897], [2.229, 4.596, 16.896], [6.763, 3.088, 16.901], [3.748, 1.574, 16.901], [0.725, 0.058, 16.906], [4.495, 3.841, 18.11], [1.478, 2.333, 18.116], [6.012, 0.818, 18.111], [2.987, 6.862, 18.113], [7.516, 5.348, 18.114], [5.251, 6.11, 19.74], [2.229, 4.597, 19.74], [6.76, 3.087, 19.74], [3.742, 1.576, 19.74], [0.72, 0.064, 19.743], [4.495, 3.844, 21.28], [1.474, 2.333, 21.28], [6.005, 0.822, 21.281], [2.984, 6.865, 21.28], [7.515, 5.354, 21.282], [5.249, 6.114, 22.911], [2.226, 4.596, 22.91], [6.758, 3.092, 22.91], [3.738, 1.582, 22.909], [0.72, 0.069, 22.911], [4.492, 3.846, 24.124], [1.469, 2.335, 24.12], [6.005, 0.827, 24.122], [2.983, 6.866, 24.116], [7.514, 5.356, 24.132]]}}], "notes_on_the_results": {"notes": ["the search could add or remove atoms at the chemical potentials given, as if from a reservoir, and the interface energy includes what that gained; had the two crystals been their only source, with pure elements left over, the same cells would give −3.36 J/m², or less if those elements reacted in turn"]}, "run_times": ["structure search with the learned potential PET-MAD, 3 runs (110 to 246 atoms): 720 to 2,945 s each on 16 vCPUs (AMD EPYC, Intel Xeon).", "r²SCAN relaxation in our DFT code, 2 runs (217 to 246 atoms): 272 to 759 s each on 16 vCPUs (AMD EPYC, Intel Xeon).", "r²SCAN single point in our DFT code, 2 runs (217 to 246 atoms): 991 to 1,904 s each on 16 vCPUs (Intel Xeon)."]}